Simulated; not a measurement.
{"formula": "YBiOS2", "space_group": "P4/nmm", "property": "electronic permittivity and Born charges", "method": {"name": "HSE06 perturbation theory, with the ions held, on the structure from r²SCAN+rVV10", "program": "dft", "known_error": "In our tests of HSE06 on 19 crystals without moments, the electronic permittivity was typically 2% from the measured one, and at worst 35% too low."}, "notes": ["The indices and the reflectance, at normal incidence, hold well below the gap and above the vibrations, and the polarisability is by Clausius and Mossotti's relation. A single permittivity is a mean over directions, and the single index and the reflectance follow from the mean electronic permittivity. The principal indices are listed lowest first, and the birefringence is their spread.", "Tensors have x along a and y in the plane of a and b, and a Born tensor is that of the atom at its site's listed position, with a row for each direction of the field. An element's sites are numbered in the structure's order.", "The structure's stability wasn't tested in HSE06.", "The remaining notes are on the crystal's structure and ground state.", "The ground state's two gaps alone don't show whether spin–orbit coupling has inverted the bands.", "Without spin–orbit coupling, the gap in r²SCAN+rVV10 of a compound of Pb, Bi or Po can be far wider than the real one, as it is in PbTe and Bi₂Te₃.", "With spin–orbit coupling a gap in r²SCAN+rVV10 is usually too narrow, unless the bands are inverted, so it needn't be nearer the real one than the gap without."], "caution": "Some of these results are doubtful; see the notes after them.", "values": {"electronic_permittivity": 11.4, "refractive_index": 3.37, "principal_refractive_indices": [2.499, 3.731, 3.731], "birefringence": 1.232, "reflectance_below_the_gap": 0.294, "electronic_polarisability_Å3_per_formula_unit": 19.7, "electronic_permittivity_tensor": [[13.9, 0, 0], [0, 13.9, 0], [0, 0, 6.25]], "born_charges_e": [{"site": "Y", "mean": 4.25, "tensor": [[4.16, 0, 0], [0, 4.16, 0], [0, 0, 4.44]]}, {"site": "Bi", "mean": 5.72, "tensor": [[6.99, 0, 0], [0, 6.99, 0], [0, 0, 3.18]]}, {"site": "O", "mean": -2.98, "tensor": [[-2.76, 0, 0], [0, -2.76, 0], [0, 0, -3.44]]}, {"site": "S1", "mean": -5.16, "tensor": [[-7.06, 0, 0], [0, -7.06, 0], [0, 0, -1.35]]}, {"site": "S2", "mean": -1.83, "tensor": [[-1.33, 0, 0], [0, -1.33, 0], [0, 0, -2.82]]}]}, "structure": {"origin_choice": 2, "cell": {"a": 3.903, "c": 13.933}, "sites": [["Y", "2c", 0.25, 0.25, 0.0796], ["Bi", "2c", 0.25, 0.25, 0.6363], ["O", "2a", 0.75, 0.25, 0], ["S", "2c", 0.25, 0.25, 0.3933], ["S", "2c", 0.25, 0.25, 0.8164]], "relaxed_in": "r²SCAN+rVV10", "starting_structure": "a calculated one from the Open Quantum Materials Database"}, "ground_state": {"method": "r²SCAN+rVV10", "program": "dft", "energy_above_hull_meV_per_atom": 56, "magnetic_order": "none"}, "notes_on_the_results": {"notes": ["Those differ slightly, which adds to the error of any difference between the runs, and can by itself fail a check.", "The field's first k-mesh was too coarse, so HSE06's response is from a finer one.", "Where the gap without exact exchange is narrow or closed, as it is here, HSE06's electronic permittivity can be far off. In our test on PbS, as HSE06 relaxed it, it was 24% too low.", "Spin–orbit coupling more than halves the gap in r²SCAN+rVV10, so these values, which leave it out, may be far off."]}, "run_times": {"this_property": ["HSE06 single point (10 atoms, 36 k-points): 24 s on 16 vCPUs (Intel Xeon).", "HSE06 DFPT permittivity and Born charges with their ground state (10 atoms, 36 k-points): 7.8 min on 16 vCPUs (Intel Xeon).", "r²SCAN DFPT permittivity and Born charges with their ground state (10 atoms, 36 k-points): 1.8 min on 4 vCPUs (Intel Xeon).", "r²SCAN DFPT permittivity and Born charges with their ground state (10 atoms, 128 k-points, 432-point k-mesh for the density and further k-points of its own for the field's response): 83 s on 16 vCPUs (AMD EPYC).", "HSE06 DFPT permittivity and Born charges with their ground state (10 atoms, 243 k-points, further k-points of its own for the field's response): 7.0 min on 32 vCPUs (Intel Xeon).", "Together these used 6.4 vCPU-hours."]}}